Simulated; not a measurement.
{"material": "amorphous Sn₇₅Zr₁₁In₉Zn₅ oxide", "nominal_atomic_percent": {"In": 3.1, "O": 65.58, "Sn": 25.82, "Zn": 1.72, "Zr": 3.79}, "how_its_cells_were_made": "The learned potential PET-MAD-S 1.6 cooled 6 melts of about 100 atoms (starting temperature 3300 to 4000 K) at 72 to 260 K/ps, with its pressure corrected to DFT's, to 45% of their starting temperature, and then to 300 K in a few ps. VASP, in r²SCAN+rVV10 without spin, then relaxed each glass's atoms and volume at 0 K. Springs kept the hot anions from pairing. So fast a quench leaves more disorder than a real glass has, and the composition may really crystallise or unmix.", "cell": "Number 3 of 6. One cell's values scatter about the glass's.", "atoms_in_the_cell": {"In": 4, "O": 66, "Sn": 26, "Zn": 2, "Zr": 3}, "structure": {"method": "A learned potential's quench, last relaxed in r²SCAN+rVV10 by our DFT code.", "cubic_cell_side_angstrom": 10.958, "positions_angstrom": {"In": [[1.31, 7.57, 9.02], [5.57, 6.93, 7.68], [8.8, 3.01, 4.53], [9.45, 6.04, 2.83]], "O": [[7.91, 1.96, 0.33], [4.34, 1.21, 3.79], [8.79, 9.92, 1.1], [5.87, 4.86, 7.75], [0.47, 6.23, 3.22], [7.18, 9.03, 5.53], [5.79, 3.13, 9.7], [3.93, 2.12, 1.16], [2.08, 5.42, 5.6], [0.32, 1.64, 1.06], [3.1, 3.85, 10.11], [9.72, 7.46, 1.0], [6.85, 2.18, 4.96], [3.27, 5.24, 2.92], [4.2, 7.25, 6.26], [1.18, 8.66, 2.01], [5.1, 9.35, 2.83], [9.88, 9.33, 7.05], [4.72, 2.43, 6.98], [9.17, 2.18, 2.56], [2.25, 0.2, 2.45], [8.7, 4.36, 9.13], [10.59, 6.34, 8.66], [1.28, 0.48, 4.84], [7.04, 7.27, 1.83], [8.15, 6.53, 10.19], [1.86, 3.09, 2.38], [0.31, 3.61, 10.23], [3.29, 8.4, 9.12], [7.82, 6.8, 7.37], [0.84, 9.61, 9.53], [7.71, 10.9, 7.54], [3.78, 7.11, 1.19], [3.38, 9.86, 5.01], [6.05, 8.86, 8.19], [6.2, 9.2, 0.02], [4.5, 0.75, 9.3], [0.11, 0.66, 7.44], [2.69, 2.65, 4.95], [8.78, 9.09, 9.4], [4.83, 4.37, 4.88], [9.93, 1.37, 9.64], [8.0, 4.81, 3.49], [10.15, 5.91, 5.63], [0.29, 8.91, 4.63], [10.7, 3.72, 7.23], [2.85, 10.66, 7.43], [2.51, 7.54, 3.98], [5.36, 0.09, 6.22], [9.7, 4.64, 1.1], [8.1, 4.06, 6.25], [5.39, 6.51, 9.75], [9.11, 0.9, 5.32], [7.42, 10.53, 3.55], [1.47, 7.85, 6.94], [10.93, 2.98, 4.44], [1.93, 1.37, 9.78], [1.11, 6.43, 0.02], [2.15, 2.77, 7.55], [5.65, 3.55, 2.53], [8.88, 8.02, 3.53], [6.12, 0.85, 1.53], [6.74, 4.61, 0.64], [5.74, 6.7, 3.93], [3.58, 9.97, 0.28], [10.34, 10.83, 3.11]], "Sn": [[10.09, 10.48, 8.84], [6.79, 8.5, 3.58], [0.63, 1.52, 3.08], [7.2, 0.22, 5.51], [0.79, 6.99, 5.26], [2.03, 2.7, 0.39], [6.13, 3.61, 6.19], [10.6, 10.63, 5.67], [2.01, 9.57, 3.68], [2.01, 6.68, 1.93], [8.07, 0.61, 2.0], [6.38, 5.42, 2.47], [6.81, 5.02, 9.63], [0.44, 2.35, 8.57], [2.76, 10.49, 9.44], [1.25, 3.65, 5.87], [3.88, 6.16, 4.66], [7.93, 8.81, 7.46], [4.56, 8.14, 10.71], [3.96, 2.65, 8.8], [5.94, 2.67, 0.68], [7.91, 8.27, 0.15], [10.18, 9.0, 2.34], [9.27, 5.31, 7.34], [9.72, 2.73, 0.39], [10.1, 5.83, 10.52]], "Zn": [[3.16, 8.84, 6.69], [5.79, 10.82, 8.18]], "Zr": [[3.55, 0.84, 5.75], [4.33, 10.94, 2.02], [3.76, 3.13, 3.27]]}}, "density": {"method": "The volume that VASP's r²SCAN+rVV10 gave after the learned potential's quench.", "known_error": "It was 4% from the measured density (root mean square) in 45 oxide glasses and dense films.", "g_per_cm3": 6.32}, "thermal_conductivity": {"method": "Calculated by the harmonic theory of Allen and Feldman, in r²SCAN+rVV10 without spin, by our plane-wave PAW DFT code. That relaxed the cell's atoms again at its volume, to 0.003 eV/Å, and found its force constants by perturbation theory, at 500 eV and Γ. They were interpolated to 4×4×4 wavevectors, with the long-ranged forces of the Born charges. A mode's diffusivity sums its couplings to the others by the heat flux, and we gave that sum's delta function a Gaussian's standard deviation of 1.1 meV, which is four spacings of the lower half of the modes. The modes have Bose–Einstein statistics, and the structure is frozen at every temperature. Anharmonicity, the long free paths of sound waves, any electrons' heat and a film's interfaces are left out.", "known_error": "It usually reads low, and it failed its check on films. For about 55 bulk oxide glasses at room temperature, it gave a median 0.8 of the measured value, and 0.65 to 1.1 for eight in ten. About a quarter of those were measured as diffusivities, which we multiplied by our own heat capacities. For 19 oxide and nitride films the median was 0.8 too, but that range was 0.5 to 1.6, and it predicted the changes between one laboratory's films no better than assuming none. In–Zn and In–Ga–Zn oxides read 0.45 to 0.75, and no oxide of Hf or Zr could be checked. Other temperatures are nearly unchecked, and the cold values can be much lower still, as Si₃N₄'s was at 100 K.", "cautions": ["Some of these results are doubtful; see the notes after them."], "at_300_k_w_per_m_k": 0.809, "along_x_y_and_z_at_300_k_w_per_m_k": [0.808, 0.815, 0.804], "by_temperature_w_per_m_k": {"100 K": 0.431, "150 K": 0.578, "200 K": 0.683, "250 K": 0.757, "300 K": 0.809, "400 K": 0.873, "500 K": 0.908, "600 K": 0.93}, "notes_on_the_results": {"cautions": ["In this cell, some interpolated modes away from Γ are imaginary, and are left out."]}}, "dielectric_response": {"method": "Perturbation theory in r²SCAN+rVV10 by our DFT code, on a shifted 2×2×2 mesh, with the ions' part from the harmonic modes at Γ. One soft mode can dominate that part in a cell.", "known_error": "These weren't themselves checked against measurements. In 356 oxide cells both constants were a median 2% above those of a method in VASP, whose static constant erred by about 25% against measured oxides. That one was 1.6 to 1.8 times too high for five of nine films with much La or Zr, and only 0.4 to 0.6 of the four highest measured constants, those of Nb₂O₅, SrTa₂O₆, LaLuO₃ and a bismuth borate.", "electronic_dielectric_constant": 4.26, "static_dielectric_constant": 16.9, "mean_born_charges_e": {"In": 3.28, "O": -2.11, "Sn": 4.1, "Zn": 2.14, "Zr": 5.14}}, "notes_on_the_results": {"remarks": ["1 of the 6 melts showed Bragg peaks at first, and ended amorphous only when cooled again, faster."]}, "run_times": ["r²SCAN+rVV10 relaxation, perturbation theory with a field and Allen–Feldman sums in our DFT code (101 atoms): 695 s on 16 vCPUs (AMD EPYC)."]}